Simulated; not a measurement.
{"formula": "YMnTeO6", "space_group": "C2/c", "property": "orbital make-up of the electronic states", "method": {"name": "r²SCAN+U (U = 1.7 eV on Mn), with Löwdin's projections of the states", "program": "our DFT code", "known_error": "In our tests on eleven compounds of Cr to Ni, VASP's U, which acts on other orbitals than our DFT code's, gave the d states 1 to 9 points more of the valence edge, in one made the lowest empty state another band's, and moved the d states' centre up by up to 0.4 eV and the anion's p down by up to 0.6 in the five where those were compared, while another choice of orbitals often changes a share by 10 to 60% of itself."}, "notes": ["Our DFT code projects the states on free atoms' orbitals, made orthogonal by Löwdin's method, and our own script averages over energy, so counts and shares are approximate.", "A shell's centre is the mean energy of the middle 80% of its filled states, over all its element's atoms, and its marks are the means around their 10% and 90% points. Its count includes its share of the bonds, so a formally empty shell has one too.", "What a shell has below the lowest energy that is counted, as in the 2s bands of N, O and F, is left out, so its count can be short.", "Energies are from the valence-band top, and states are counted down to −12 eV, or −17 for Te 5s. A shell may have gaps between its marks, so its centre is a mean and needn't be a level. Weight in a distant band can pull a mark far out, and the centre too.", "The U lowers the filled states of the shell that it acts on and raises the empty ones, so these figures depend on its size.", "The shares of the highest filled and the lowest empty state are means over any states that are degenerate with them. Those within 0.3 eV can differ, since a flatter band nearby can outweigh that state.", "The rest of the states lies in shells that aren't named, such as most elements' outer s, or in no orbital, as between the atoms. Most metals' empty p shells aren't projected on, so their neighbours' counts and shares take in part of that weight.", "The d shell of Y is wide enough to take in part of the neighbours' states, so its weight in the filled states can be too high.", "These states are calculated without spin–orbit coupling, which would split Te 5p.", "The remaining notes are on the crystal's structure and ground state.", "In our tests on oxides, the gap in r²SCAN with a U missed measured ones by 0.5 eV on average, and was about as often too wide as too narrow.", "r²SCAN+U can choose the wrong magnetic order, or give one to a crystal that really has none.", "With a U, an order of the d orbitals can distort a crystal far more than it really does."], "caution": "The crystal's structure or ground state is in some doubt; see the notes after the results.", "structure": {"cell": {"a": 5.283, "b": 8.736, "c": 9.715, "beta": 91.46}, "sites": [["Y", "4a", 0, 0, 0], ["Mn", "4e", 0, 0.3294, 0.25], ["Te", "4e", 0, 0.6665, 0.25], ["O", "8f", 0.1361, 0.4978, 0.3592], ["O", "8f", 0.1565, 0.1881, 0.8679], ["O", "8f", 0.1889, 0.1737, 0.3541]], "relaxed_in": "r²SCAN+U (U = 1.7 eV on Mn)", "starting_structure": "a calculated one from the Open Quantum Materials Database"}, "values": {"filled_shells": {"Y 4d": {"electrons_per_atom": 1.0, "centre_eV": -4.12, "lower_mark_eV": -6.9, "upper_mark_eV": -2.1}, "Mn 3d": {"electrons_per_atom": 4.9, "centre_eV": -3.78, "lower_mark_eV": -6.1, "upper_mark_eV": -1.0}, "Te 5s": {"electrons_per_atom": 0.7, "centre_eV": -10.27, "lower_mark_eV": -10.4, "upper_mark_eV": -9.5}, "Te 5p": {"electrons_per_atom": 1.2, "centre_eV": -6.46, "lower_mark_eV": -6.9, "upper_mark_eV": -4.6}, "O 2p": {"electrons_per_atom": 5.0, "centre_eV": -3.56, "lower_mark_eV": -6.5, "upper_mark_eV": -1.7}}, "shares_within_0.3_eV_of_the_valence_band_top_percent": {"O 2p": 53, "Mn 3d": 40, "Y 4d": 2, "Te 5p": 1, "the rest": 4}, "shares_within_0.3_eV_of_the_conduction_band_bottom_percent": {"Mn 3d": 54, "O 2p": 36, "Y 4d": 3, "Te 5p": 1, "the rest": 6}, "shares_of_the_highest_filled_state_percent": {"O 2p": 55, "Mn 3d": 39, "Y 4d": 2, "the rest": 4}, "shares_of_the_lowest_empty_state_percent": {"Mn 3d": 54, "O 2p": 35, "Y 4d": 4, "Te 5p": 1, "the rest": 7}}, "ground_state": {"method": "r²SCAN+U", "program": "our DFT code", "energy_above_hull_meV_per_atom": 0, "magnetic_order": "antiferromagnetic"}, "notes_on_the_results": {"notes": ["The remaining notes are on the crystal's structure and ground state.", "The crystal's relaxation began in space group P-31c with 18 atoms in the primitive cell, and didn't keep that symmetry.", "The electrons with a U may settle in several states, and this is the lowest that a search found in this cell."]}, "run_times": {"this_property": ["Our DFT code, r²SCAN+U single point with density of states (36 atoms, 45 k-points, 462-point k-mesh for the density of states, spin-polarised): 4.3 min on 16 vCPUs (AMD EPYC)."]}}